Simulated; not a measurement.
{"formula": "Pa2Br5", "space_group": "P2_1/m", "property": "relaxed structure and formation energy", "method": {"name": "r²SCAN+rVV10", "program": "dft", "known_error": "On compounds of Pa to Cm in our tests, with or without rVV10, it missed over 50 measured formation enthalpies by 0.07 to 0.08 eV per atom and 147 volumes by 2.2% on average. Its competing phases and elements may have used any of our builds. Put on one zero, their energies agreed within 0.13 meV per atom in nine of ten, but about one magnetic run in fifty ended in another state."}, "notes": ["A learned potential took the relaxation's first steps, and DFT finished it. No distortion of lower symmetry was looked for, except any that an order of spins or orbitals brings, so the crystal may be unstable against one.", "The values with spin–orbit coupling rest on a further run, with no atom moved and the spins started along c. All the others leave it out. With Pa to Cm we haven't tested the coupling's effect on the formation energy against measurement, and it can differ much between functionals and between programs.", "The hull is built from a list of measured and predicted phases of these elements, in the same method. Most of those were relaxed by a learned potential and then loosely by DFT, which in a few left the potential's cell as it was.", "In our tests the cohesive energies of Th to Cm missed by up to 1 eV per atom.", "A label such as Pa1 counts that element's sites, in the structure's order.", "Our list of phases has no other structure of this formula, so none was compared.", "Few compounds of Pa have been made, so a missing competing phase is likelier than usual.", "A partly filled 5f shell has several states in r²SCAN, and a calculation can end in one that is up to 0.1 eV per atom above the lowest, with another gap and another ranking of the magnetic orders.", "The moments on protactinium are the spins alone, without the orbital moment, which opposes the spin and is usually as large or larger. The real moments on protactinium, and their order, may be quite different, or they may vanish.", "Protactinium has no stable isotope, so this crystal is radioactive.", "r²SCAN+rVV10 can choose the wrong magnetic order, or give one to a crystal that really has none."], "structure": {"cell": {"a": 8.134, "b": 3.771, "c": 13.34, "beta": 92.28}, "sites": [["Pa", "2e", 0.0822, 0.25, 0.1642], ["Pa", "2e", 0.614, 0.25, 0.6591], ["Br", "2e", 0.1219, 0.25, 0.3854], ["Br", "2e", 0.1679, 0.25, 0.7729], ["Br", "2e", 0.4465, 0.25, 0.1773], ["Br", "2e", 0.6442, 0.25, 0.4273], ["Br", "2e", 0.8086, 0.25, 0.9949]], "relaxed_in": "r²SCAN+rVV10", "before_relaxation": {"source": "a guess, made by putting other elements into another crystal's structure, and relaxing or resizing it with learned potentials", "space_group": "P2_1/m", "cell": {"a": 8.478, "b": 3.78, "c": 13.7, "beta": 94.25}, "sites": [["Pa", "2e", 0.0737, 0.25, 0.1628], ["Pa", "2e", 0.6239, 0.25, 0.649], ["Br", "2e", 0.1162, 0.25, 0.3855], ["Br", "2e", 0.1637, 0.25, 0.7769], ["Br", "2e", 0.432, 0.25, 0.1887], ["Br", "2e", 0.6384, 0.25, 0.4265], ["Br", "2e", 0.8145, 0.25, 0.9886]]}}, "values": {"formation_energy_eV_per_atom": -1.494, "energy_above_hull_meV_per_atom": 65, "cohesive_energy_eV_per_atom": 4.51, "band_gap_eV": 0.4, "gap_is_direct": false, "least_direct_gap_eV": 0.43, "density_g_per_cm3": 7.0, "volume_Å3_per_atom": 29.2, "magnetic_order": "antiferromagnetic", "kind_of_order_is_decided_in_this_method": true, "net_moment_μB_per_formula_unit": 0.0, "formation_energy_with_spin_orbit_eV_per_atom": -1.479, "band_gap_with_spin_orbit_eV": 0.36, "dimensions_of_bonding": 2, "is_polar": false, "nearest_neighbours_Å": {"Pa–Br": 2.92}, "neighbours": {"Pa1 and Pa2": "7 Br at 2.92 to 3.11 Å and 4 Pa at 3.77 to 3.84 Å [more Br from 3.99 Å]", "Br1 and Br3": "3 Pa at 2.94 to 2.96 Å", "Br2": "2 Pa at 2.92 Å (80° apart)", "Br4 and Br5": "3 Pa at 3.00 to 3.11 Å"}, "lowest_mixture_of_other_formulas": [{"formula": "PaBr3", "space_group": "Cmcm", "share_of_atoms": 0.952, "formation_energy_eV_per_atom": -1.637, "structure_is_by_analogy": true}, {"formula": "Pa", "share_of_atoms": 0.048}], "energy_above_that_mixture_meV_per_atom": 65}, "notes_on_the_results": {"notes": ["Through its 7 Br, Pa1 shares edges with 6 Pa. Through its 7 Br, Pa2 shares faces with 2 Pa, and edges with 4 Pa.", "The strongest bonds, judged by their lengths, form layers, and the shortest contact between those is Br–Br at 3.65 Å.", "The formation energy is relative to tetragonal Pa and solid Br₂.", "The band gap is indirect, from a point near k = (0.02, 0.31, 0.43) to a point near k = (0.5, 0.26, −0.5). The least direct gap lies at a point near k = (0.03, 0.29, −0.47). r²SCAN puts the filled 5f levels of protactinium too high and the empty ones too low, so the real gap may be much wider than r²SCAN's, as it was by 1.5 to 2 eV in our tests of three dioxides. Here k is in the reciprocal axes of the conventional cell.", "Spin–orbit coupling changes the gap by at most a third, and on average narrows the direct gaps by under a third of the least one, so the bands are taken not to be inverted by it."]}, "run_times": {"relaxation_and_ground_state": ["The learned potential PET-MAD, first guess at the structure, which DFT may not use (14 atoms): 16 s on 4 vCPUs (AMD EPYC).", "r²SCAN+rVV10 single point, 26 runs (spin-polarised): from 5 s (14 atoms, 30 k-points, light settings) to 17 s (14 atoms, 128 k-points) on 16 vCPUs (AMD EPYC), summing to 3.7 min.", "r²SCAN+rVV10 single point (14 atoms, 30 k-points, light settings): 6 s on 4 vCPUs (AMD EPYC).", "r²SCAN+rVV10 relaxation, 7 runs (spin-polarised): from 13 s (14 atoms, 100 k-points, 2 steps) to 60 s (28 atoms, 24 k-points, 11 steps) on 16 vCPUs (AMD EPYC), summing to 3.5 min.", "r²SCAN+rVV10 single point with band energies, 4 runs (14 atoms, spin-polarised): from 10 s (30 k-points, bands at 16 k-points) to 29 s (100 k-points, bands at 118 k-points) on 16 vCPUs (AMD EPYC), summing to 82 s.", "r²SCAN+rVV10+SOC single point with band energies, 2 runs (14 atoms, 30 k-points): 30 s (bands at 16 k-points) and 32 s (with a search for the band edges over many further k-points) on 16 vCPUs (AMD EPYC).", "Together these used 2.6 vCPU-hours."]}}